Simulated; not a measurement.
{"formula": "C11H13ClN2O5S", "space_group": "P-1", "property": "orbital make-up of the electronic states", "method": {"name": "r²SCAN+rVV10, with Löwdin's projections of the states", "program": "our DFT code", "known_error": "In our tests on 61 crystals, our DFT code and VASP agreed within 0.05 eV on a centre and 1 point on a share nine times in ten, but another choice of orbitals often changes a share by 10 to 60% of itself, and typically moves a centre by 0.1 eV, or by 0.3 for an early metal's d and 0.7 for a metal's p."}, "notes": ["Our DFT code projects the states on free atoms' orbitals, made orthogonal by Löwdin's method, and our own script averages over energy, so counts and shares are approximate.", "A shell's centre is the mean energy of the middle 80% of its filled states, over all its element's atoms, and its marks are the means around their 10% and 90% points. Its count includes its share of the bonds, so a formally empty shell has one too.", "What a shell has below the lowest energy that is counted, as in the 2s bands of N, O and F, is left out, so its count can be short.", "Energies are from the valence-band top, and states are counted down to −12 eV. A shell may have gaps between its marks, so its centre is a mean and needn't be a level. Weight in a distant band can pull a mark far out, and the centre too.", "The shares of the highest filled and the lowest empty state are means over any states that are degenerate with them. Those within 0.3 eV can differ, since a flatter band nearby can outweigh that state.", "The rest of the states lies in shells that aren't named, such as most elements' outer s, or in no orbital, as between the atoms.", "The remaining notes are on the crystal's structure and ground state.", "In a crystal of molecules, the gap in r²SCAN+rVV10 was typically 35 to 45% narrower than by G₀W₀ in our tests."], "values": {"filled_shells": {"C 2p": {"electrons_per_atom": 2.8, "centre_eV": -4.96, "lower_mark_eV": -9.1, "upper_mark_eV": -1.5}, "H 1s": {"electrons_per_atom": 0.7, "centre_eV": -5.3, "lower_mark_eV": -9.5, "upper_mark_eV": -1.9}, "O 2p": {"electrons_per_atom": 4.5, "centre_eV": -3.5, "lower_mark_eV": -7.9, "upper_mark_eV": -1.2}, "N 2p": {"electrons_per_atom": 2.6, "centre_eV": -5.53, "lower_mark_eV": -8.8, "upper_mark_eV": -0.6}, "S 3p": {"electrons_per_atom": 1.5, "centre_eV": -6.99, "lower_mark_eV": -9.7, "upper_mark_eV": -4.1}, "Cl 3p": {"electrons_per_atom": 5.1, "centre_eV": -2.23, "lower_mark_eV": -5.2, "upper_mark_eV": -1.1}}, "shares_within_0.3_eV_of_the_valence_band_top_percent": {"O 2p": 41, "C 2p": 19, "N 2p": 18, "H 1s": 13, "Cl 3p": 4, "S 3p": 1, "the rest": 4}, "shares_within_0.3_eV_of_the_conduction_band_bottom_percent": {"O 2p": 40, "C 2p": 31, "N 2p": 25, "H 1s": 1, "the rest": 3}, "shares_of_the_highest_filled_state_percent": {"O 2p": 37, "N 2p": 22, "C 2p": 19, "H 1s": 14, "Cl 3p": 3, "S 3p": 1, "the rest": 4}, "shares_of_the_lowest_empty_state_percent": {"O 2p": 40, "C 2p": 31, "N 2p": 24, "S 3p": 1, "the rest": 3}}, "structure": {"cell": {"a": 7.433, "b": 9.522, "c": 10.317, "alpha": 103.36, "beta": 106.37, "gamma": 105.25}, "sites": [["C", "2i", 0.0502, 0.2839, 0.4658], ["C", "2i", 0.1024, 0.677, 0.3104], ["C", "2i", 0.1695, 0.3928, 0.6176], ["C", "2i", 0.2157, 0.6085, 0.2296], ["C", "2i", 0.2362, 0.7892, 0.4592], ["C", "2i", 0.2744, 0.1067, 0.1365], ["C", "2i", 0.3299, 0.8172, 0.8549], ["C", "2i", 0.35, 0.2102, 0.0733], ["C", "2i", 0.4007, 0.0421, 0.207], ["C", "2i", 0.4029, 0.9201, 0.7893], ["C", "2i", 0.4549, 0.75, 0.9238], ["H", "2i", 0.0114, 0.6524, 0.6002], ["H", "2i", 0.0286, 0.7387, 0.2478], ["H", "2i", 0.1121, 0.5265, 0.1255], ["H", "2i", 0.1471, 0.236, 0.4225], ["H", "2i", 0.122, 0.0792, 0.1328], ["H", "2i", 0.1777, 0.7891, 0.8525], ["H", "2i", 0.2501, 0.3371, 0.6827], ["H", "2i", 0.2769, 0.494, 0.6151], ["H", "2i", 0.3321, 0.6965, 0.2185], ["H", "2i", 0.3191, 0.7301, 0.519], ["H", "2i", 0.343, 0.8878, 0.4522], ["H", "2i", 0.3468, 0.9624, 0.2587], ["H", "2i", 0.4018, 0.6663, 0.9722], ["O", "2i", 0.0452, 0.244, 0.9985], ["O", "2i", 0.0442, 0.4469, 0.6819], ["O", "2i", 0.0973, 0.0154, 0.748], ["O", "2i", 0.2897, 0.3813, 0.9557], ["O", "2i", 0.3589, 0.1099, 0.6495], ["N", "2i", 0.1107, 0.8437, 0.5317], ["N", "2i", 0.2191, 0.2834, 1.0039], ["S", "2i", 0.2372, 0.9884, 0.682], ["Cl", "2i", 0.3401, 0.5015, 0.3223]], "relaxed_in": "r²SCAN+rVV10", "starting_structure": "a measured one from the Crystallography Open Database"}, "ground_state": {"method": "r²SCAN+rVV10", "program": "our DFT code", "energy_above_hull_meV_per_atom": 374, "magnetic_order": "none"}, "run_times": {"this_property": ["Our DFT code, r²SCAN+rVV10 single point with density of states (66 atoms, 36 k-points, 378-point k-mesh for the density of states): 7.5 min on 16 vCPUs (Intel Xeon)."]}}